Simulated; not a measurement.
{"formula": "Sr2MgWO6", "space_group": "I4/m", "property": "Seebeck coefficient against doping and temperature", "of": {"carriers": "electrons"}, "method": {"name": "Boltzmann equation at a constant relaxation time, on HSE06's bands with spin–orbit coupling, as our own script fitted them to its levels and r²SCAN's", "program": "The DFT code and BoltzTraP2 26.3.1"}, "notes": ["BoltzTraP2 interpolated the bands from 201 k-points that symmetry leaves distinct, and misses further points near the edges by about 1 meV.", "Each mass is that of one parabolic band with as many electrons and the same conductivity or Seebeck coefficient.", "The values without an axis are for grains of all orientations side by side.", "While one sign of carrier conducts, the coefficient depends on how the relaxation time changes with energy, and not on its length. The second set of values has scattering in proportion to the density of states, which in doped crystals missed measurements by more, nearly always falling short, and sometimes had the wrong sign.", "Doping only moves the Fermi level in the static crystal's bands, which is crude at 10²¹ per cm³. Phonon drag and polarons are left out, and whether the crystal can be so doped or so heated isn't calculated.", "The remaining notes are on the crystal's structure and ground state.", "In a wide-gap oxide of Ti, V, Nb, Ta, Mo or W, the gap in r²SCAN is typically 0 to 15% below the measured edge of absorption, by our tests."], "caution": "Some of these results are doubtful; see the notes after them.", "values": {"net_doping_per_cm3": [1e+18, 1e+19, 1e+20, 1e+21], "seebeck_coefficient_microvolt_per_K": {"300 K": [-680, -482, -288, -119], "600 K": [-767, -569, -371, -180], "900 K": [-805, -606, -408, -212]}, "seebeck_coefficient_with_scattering_by_density_of_states_microvolt_per_K": {"300 K": [-605, -408, -219, -78], "600 K": [-712, -514, -318, -139], "900 K": [-763, -564, -367, -176]}, "seebeck_coefficient_by_axis_microvolt_per_K": {"a": {"300 K": [-684, -486, -293, -129], "600 K": [-777, -579, -382, -191], "900 K": [-814, -616, -418, -221]}, "c": {"300 K": [-676, -478, -284, -110], "600 K": [-756, -557, -360, -168], "900 K": [-793, -595, -397, -200]}}, "conductivity_over_relaxation_time_1e18_per_ohm_m_s": {"300 K": [0.02, 0.2, 1.9, 17], "600 K": [0.016, 0.16, 1.6, 15], "900 K": [0.014, 0.14, 1.4, 13]}, "conductivity_over_relaxation_time_by_axis_1e18_per_ohm_m_s": {"a": {"300 K": [0.015, 0.15, 1.4, 13], "600 K": [0.013, 0.13, 1.3, 12], "900 K": [0.011, 0.11, 1.1, 11]}, "c": {"300 K": [0.029, 0.29, 2.9, 25], "600 K": [0.023, 0.23, 2.3, 21], "900 K": [0.018, 0.18, 1.8, 17]}}, "fermi_level_above_the_conduction_band_bottom_eV": {"300 K": [-0.14, -0.08, -0.01, 0.07], "600 K": [-0.34, -0.22, -0.1, 0.04], "900 K": [-0.56, -0.38, -0.2, -0.01]}, "conductivity_mass_in_electron_masses": {"300 K": [1.4, 1.4, 1.5, 1.6], "600 K": [1.7, 1.7, 1.7, 1.9], "900 K": [2.1, 2.1, 2.1, 2.2]}, "seebeck_mass_in_electron_masses": {"300 K": [4.2, 4.3, 4.3, 4.5], "600 K": [4.2, 4.2, 4.2, 4.0], "900 K": [3.7, 3.7, 3.7, 3.5]}, "highest_power_factor_over_relaxation_time_1e10_W_per_m_K2_s": {"300 K": 25, "600 K": 49, "900 K": 58}, "doping_at_that_power_factor_per_cm3": {"300 K": 7e+20, "600 K": 1e+21, "900 K": 1e+21}, "seebeck_coefficient_at_that_power_factor_microvolt_per_K": {"300 K": -144, "600 K": -180, "900 K": -212}, "gap_of_these_bands_eV": 4.47}, "structure": {"cell": {"a": 5.57, "c": 7.971}, "sites": [["Sr", "4d", 0, 0.5, 0.25], ["Mg", "2a", 0, 0, 0], ["W", "2b", 0, 0, 0.5], ["O", "4e", 0, 0, 0.259], ["O", "8h", 0.2238, 0.2946, 0]], "relaxed_in": "r²SCAN", "starting_structure": "a calculated one from the Materials Project"}, "ground_state": {"method": "r²SCAN", "program": "dft", "energy_above_hull_meV_per_atom": 0, "magnetic_order": "none"}, "notes_on_the_results": {"notes": ["The bands are r²SCAN's, corrected by a fit to HSE06's own levels at 44 k-points. Near the edges the fit misses a point that is left out of it by about 2 meV, on average.", "The bands have a gap of 4.47 eV, against a gap of 3.43 eV in r²SCAN with spin–orbit coupling.", "Within 0.3 eV of their bottom, the conduction bands have minima at the zone-boundary point k = (0.5, 0.5, 0) (2 valleys), at Γ (one valley, 0.03 eV higher), at the zone-boundary point k = (0, 0, 1) (one valley, 0.07 eV higher) and at Γ (one valley, 0.09 eV higher). Here k is in the reciprocal axes of the conventional cell. Valleys with a barrier of under 15 meV between them count as one.", "The highest power factor is sought among the dopings of 10¹⁷ to 10²¹ per cm³ that give the coefficient the carriers' own sign, and leave the Fermi level within 0.5 eV of the gap. At 600 and 900 K it is still rising at one of those limits."], "on_the_method": {"known_error": "In our only tests with gaps over 1 eV in r²SCAN, on three oxides and TiCoSb, whose gaps reach 2.2 eV, it fell short of all 14 measured coefficients, typically by a third."}}, "run_times": {"this_property": ["r²SCAN+SOC single point with band energies, 3 runs (10 atoms, 4×4×4 k-mesh): from 10 s (bands at 48 k-points) to 18 s (bands at 92 k-points) on 16 vCPUs (AMD EPYC), summing to 45 s.", "r²SCAN+SOC single point with band energies (10 atoms, 4×4×4 k-mesh, bands at 14 k-points): 19 s on 4 vCPUs (Intel Xeon).", "Gaussian-process model of a hybrid's correction to the bands, 3 runs: 2 s each on 4 vCPUs (AMD EPYC), summing to 6 s.", "HSE06+SOC single point with band energies, 2 runs (10 atoms, 4×4×4 k-mesh, light settings): 71 s (bands at 18 k-points) and 74 s (bands at 12 k-points) on 16 vCPUs (AMD EPYC).", "BoltzTraP2, band interpolation and Boltzmann transport (10 atoms, 12 bands, 201 irreducible k-points): 8 s on 4 vCPUs (AMD EPYC).", "BoltzTraP2, band interpolation and search for valleys (10 atoms, 12 bands, 201 irreducible k-points): 3 s on 4 vCPUs (AMD EPYC).", "Together these used 53 vCPU-minutes."]}}